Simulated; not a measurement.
{"formula": "RbVCl3", "space_group": "P6_3/mmc", "property": "quasiparticle band gap", "method": {"name": "G₀W₀ from r²SCAN, without phonons or spin–orbit coupling, but for the values that name the coupling", "program": "VASP 6.6.1", "known_error": "In our tests on 16 magnetic insulators of 3d metals, G₀W₀ from r²SCAN missed the measured gap, mostly an optical one, by 0.35 eV on average and by 1.1 at worst, and was usually too narrow."}, "notes": ["The d orbitals of V are filled as in the ground state, but neither r²SCAN nor G₀W₀ has a U.", "Whether the gap is direct is judged in the zone of the magnetic cell, which is twice as large as the crystal's primitive cell and folds its bands.", "Excitations within a partly filled d shell can absorb light far below this gap.", "VASP gives the quasiparticle levels, in the ground state's magnetic order, and our own scripts extrapolate them in k-points and basis and interpolate them between k-points.", "The remaining notes are on the crystal's structure and ground state.", "r²SCAN+U+rVV10 can choose the wrong magnetic order, or give one to a crystal that really has none."], "caution": "Some of these results are doubtful; see the notes after them.", "structure": {"cell": {"a": 6.988, "c": 5.953}, "sites": [["Rb", "2c", "1/3", "2/3", 0.25], ["V", "2a", 0, 0, 0], ["Cl", "6h", 0.8361, 0.6722, 0.25]], "relaxed_in": "r²SCAN+U+rVV10 (U = 1 eV on V)", "starting_structure": "a measured one from the Crystallography Open Database"}, "values": {"band_gap_eV": 4.61, "gap_type": "indirect, but nearly direct", "least_direct_gap_eV": 4.62, "numerical_error_eV": 0.19, "band_gap_with_spin_orbit_eV": 4.6, "band_gap_in_r²SCAN_eV": 2.66, "quasiparticle_weight_at_valence_top": 0.73, "quasiparticle_weight_at_conduction_bottom": 0.73}, "ground_state": {"method": "r²SCAN+U+rVV10", "program": "our DFT code", "energy_above_hull_meV_per_atom": 0, "band_gap_eV": 3.34, "magnetic_order": "antiferromagnetic"}, "notes_on_the_results": {"notes": ["Other k-points, in another valley or along a flat band, lie so near an edge in energy that whether the gap is direct is too close to tell.", "By their charge within the atoms' spheres, the states at the top are 73% V d, and those at the bottom 71% V d. In these runs r²SCAN's own gap is 2.66 eV, and these two states lie 2.71 eV apart in it. The electrons' permittivity ε∞, in the RPA on r²SCAN's orbitals, is 2.9 on the finest mesh. The quasiparticles' weights Z are 0.73 at the top and 0.73 at the bottom.", "Convergence: meshes of 2 and 8 k-points, with the screening and the empty bands cut off at 100 eV, put the two edge states 4.72 eV apart. Extrapolating the mesh changes that by 0.00 eV, and extrapolating the basis by −0.11 eV. These steps are numerical, and only their sum is G₀W₀'s gap. The basis's effect was found on a coarse mesh, in the chemical cell with parallel spins, with cutoffs of up to 340 eV, and carried to these states by a fit on their orbitals. The gap's numerical error is about ±0.19 eV, mostly from the basis.", "With spin–orbit coupling and the spins along c, the gap is 4.60 eV. The shifts are those of like states in self-consistent r²SCAN+U, at the edges' k-points and others near them in energy. That run has a U of 4 eV, starts from the collinear filling of the d orbitals, and tries no other."]}, "run_times": {"this_property": ["VASP, G₀W₀@r²SCAN quasiparticle energies with ground states in r²SCAN+U and r²SCAN, 2 runs (2 k-points, 100 eV screening cutoff, spin-polarised): 2.9 min (10 atoms, 608 bands) and 16 min (20 atoms, 1,232 bands) on 16 vCPUs (Intel Xeon).", "VASP, G₀W₀@r²SCAN quasiparticle energies with ground states in r²SCAN+U and r²SCAN, 3 runs (spin-polarised): from 24 min (10 atoms, 2 k-points, 2,432 bands, 260 eV screening cutoff) to 88 min (20 atoms, 2×2×2 k-mesh, 1,216 bands, 100 eV screening cutoff) on 32 vCPUs, summing to 2.9 h.", "VASP, r²SCAN+U band energies with and without spin–orbit coupling, including ground states in r²SCAN+U and r²SCAN (20 atoms, 2 k-points, spin-polarised): 34 min on 16 vCPUs (AMD EPYC).", "Together these used 108 vCPU-hours."]}}